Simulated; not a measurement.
{"formula": "In7GaP8", "space_group": "F-43m", "property": "point defect", "of": {"defect": "Si on Ga's site"}, "method": {"name": "r²SCAN+rVV10 supercell at one k-point, searched from several starting structures in PBEsol, corrected for its size, and set against HSE06's band edges", "program": "VASP 6.6.1, with our DFT code for the band edges and the permittivity, and pydefect 0.10.1 for the correction", "known_error": "Twenty donors' levels were 0.15 eV from measured ones on average, but the seven deeper than 0.1 eV were 0.4 off and the worst 1.4; formation energies were 0.5 eV off for Schottky and Frenkel pairs, nearly all in halides, and a like calculation of neutral oxygen vacancies was 0.8 eV off."}, "notes": ["Charges from +1 to −1 were calculated, in a supercell of 64 atoms whose images lie 11.7 Å apart. There, at one mean-value k-point, away from Γ, VASP relaxed nine defect structures with PBEsol, and then, with r²SCAN+rVV10, the best at each charge that the defect held. A relaxation stops, often at its first step in the second functional, once it is predicted to gain under 4 meV more in the first or 8 meV in the second, and that gain is counted. One that runs out of steps may have up to 50 meV left. The size correction (after Kumagai and Oba) uses a static permittivity of 12.5.", "A DX centre isn't ruled out, since the search has missed that deep state of charge −1 in other such donors. Only the nearest neighbours are listed, so longer bonds may be left out."], "caution": "Some of these results are doubtful; see the notes after them.", "structure": {"cell": {"a": 11.661}, "sites": [["In", "4a", 0, 0, 0], ["In", "24g", 0.0004, 0.25, 0.25], ["Ga", "4b", 0.5, 0.5, 0.5], ["P", "16e", 0.3804, 0.3804, 0.3804], ["P", "16e", 0.875, 0.875, 0.875]], "relaxed_in": "r²SCAN+rVV10", "starting_structure": "an ordered model of a disordered alloy, made by putting other elements into a structure from the Materials Project or the Crystallography Open Database and relaxing it with the learned potential PET-OMat"}, "values": {"host_band_gap_eV": 1.41, "stable_charges": [1, 0], "transition_levels": [{"charges": "+1/0", "above_valence_band_eV": 1.4, "below_conduction_band_eV": 0.01, "kind": "shallow donor"}], "formation_energy_with_fermi_level_at_valence_band_top_eV": {"+1": -0.62, "0": 0.77}, "formation_energy_with_fermi_level_in_mid_gap_eV": 0.08, "growth_for_these_energies": {"favours_the_defect": "most", "chemical_potentials_from_elements_at_0_K_eV": {"Si": 0.0, "Ga": -0.69}, "in_equilibrium_with": ["the phases into which the crystal would decompose, in its place", "solid InP from the Materials Project", "solid SiP from the Materials Project"]}}, "ground_state": {"method": "r²SCAN+rVV10", "program": "our DFT code", "energy_above_hull_meV_per_atom": 14, "magnetic_order": "none"}, "notes_on_the_results": {"notes": ["Aligned by the mean electrostatic potential, HSE06's valence-band top lies 0.23 eV below r²SCAN+rVV10's, and its conduction-band bottom 0.16 eV above r²SCAN+rVV10's, whose gap is 1.02 eV with the supercell's settings. Unless it is said below, a deep level stays put while those edges move, so its depth changes by that edge's shift.", "The level (+1/0) is shallow: no deeper state of its electron was found by a search that began in PBEsol, and a hydrogen-like model with a calculated band mass of 0.11 free-electron masses binds it by under 0.01 eV.", "At a charge of +1, it has 4 P at 2.31 Å, where Ga had 4 P at 2.41 Å.", "These energies put the crystal 14 meV per atom above its competing phases of other formulas, which is within the functional's error, so it is taken as level with them, which narrows the chemical potentials' range or fixes them.", "With the Fermi level at the valence-band top, the formation energy is 3.27 eV at a charge of −1. By these runs that charge is never stable, and in a larger cell the defect may not keep it.", "With the Fermi level less than 0.62 eV above the valence-band top its energy is below zero, so it would form until it had pushed the Fermi level back.", "The remaining notes are on the crystal's structure and ground state.", "At its size, the gap in r²SCAN+rVV10 is typically 20 to 40% too narrow, by our tests, and can be under half the real one."]}, "run_times": {"this_property": ["Our DFT code, r²SCAN single point, 2 runs (16 atoms): 5 s (3×3×3 k-mesh) and 8 s (5×5×5 k-mesh) on 4 vCPUs (AMD EPYC).", "Our DFT code, r²SCAN single point with band energies, 3 runs (16 atoms): from 6 s (3×3×3 k-mesh, bands at 2 k-points) to 12 s (3×3×3 k-mesh, bands at 22 k-points) on 4 vCPUs (AMD EPYC), summing to 28 s.", "Our DFT code, HSE06 single point (16 atoms, 4×4×4 k-mesh): 46 s on 16 vCPUs (AMD EPYC).", "Our DFT code, r²SCAN DFPT Γ-point phonons, permittivity and Born charges with their ground state (16 atoms, 4×4×4 k-mesh, 6×6×6 k-mesh for the density and further k-points of its own for the field's response): 83 s on 16 vCPUs (AMD EPYC).", "pydefect, finite-size charge corrections, 8 runs: 2 s each on 4 vCPUs (AMD EPYC), summing to 16 s.", "Its runs, timed or not, include those on the perfect crystal, and any on an element, but not those behind its hull of competing phases."]}}